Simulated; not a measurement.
{"formula": "Na2MnP2O7", "space_group": "P-1", "property": "surface energy and band edges", "of": {"face": "(1 0 0)", "termination": "O, with MnO at 0.16 Å beneath it as cut"}, "method": {"name": "r²SCAN+U (U = 1.7 eV on Mn) on a slab, with HSE06 for the band edges that are marked so", "program": "dft", "known_error": "Magnets with a gap are untested, and on ten faces of other crystals ionisation energies were on average 0.8 eV too low in r²SCAN and 0.4 eV off in HSE06, and up to 1.7 and 1.1 too low. No slab in those tests had a U."}, "notes": ["The slab was started in the crystal's magnetic order, and no other was tried at the face.", "The band edges are the crystal's own, and leave out the face's states in the gap.", "The moments are sizes, for each element's outermost atoms, however deep those lie. Each is within a sphere whose radius is about 0.4 of its atom's shortest bond, so a change in that bond at the face changes the value by that alone.", "The cut breaks 13.8 Na–O (2.31 to 2.88 Å) and 6.9 Mn–O (2.20 to 2.24 Å) bonds per nm², for the two new faces together.", "With a U, the d or f electrons at a face may have several states, and no other was sought.", "The slab is bare and stoichiometric. A learned potential (PET-OMat) chose its cut and starting positions, from which r²SCAN+U relaxed it, with its middle held. A reconstruction may have been missed.", "The remaining notes are on the crystal's structure and ground state.", "In our tests on oxides of divalent Mn or Ni, the gap in r²SCAN with a U was mostly too narrow, by up to 1.8 eV.", "r²SCAN+U can choose the wrong magnetic order, or give one to a crystal that really has none."], "caution": "Some of these results are doubtful; see the notes after them.", "values": {"surface_energy_J_per_m2": 0.52, "ionisation_energy_eV": 4.89, "electron_affinity_eV": 0.63, "ionisation_energy_hse06_eV": 5.59, "electron_affinity_hse06_eV": 0.32, "gap_at_face_eV": 3.53, "empty_surface_states_below_conduction_bottom_eV": 0.73, "tensile_surface_stress_averaged_over_directions_N_per_m": 1.0, "outer_atoms_move_out_from_slab_middle_A": {"O": 0.02}, "moment_within_spheres_of_topmost_atoms_μB": {"Mn": 4.08}, "their_moment_within_spheres_in_the_crystal_μB": {"Mn": 4.25}}, "structure": {"cell": {"a": 5.319, "b": 6.569, "c": 9.407, "alpha": 109.88, "beta": 95.32, "gamma": 106.5}, "sites": [["Na", "2i", 0.1275, 0.2827, 0.0367], ["Na", "2i", 0.349, 0.645, 0.7316], ["Mn", "2i", 0.0865, 0.0975, 0.3611], ["P", "2i", 0.2552, 0.6627, 0.3899], ["P", "2i", 0.4288, 0.8267, 0.1318], ["O", "2i", 0.0616, 0.7998, 0.4187], ["O", "2i", 0.1005, 0.406, 0.3303], ["O", "2i", 0.2644, 0.9878, 0.164], ["O", "2i", 0.2718, 0.0458, 0.8261], ["O", "2i", 0.3254, 0.6412, 0.9713], ["O", "2i", 0.3773, 0.6822, 0.2434], ["O", "2i", 0.4852, 0.744, 0.524]], "relaxed_in": "r²SCAN+U (U = 1.7 eV on Mn)", "starting_structure": "a calculated one from the Materials Project", "slab": {"atoms": 240, "thickness_A": 24.9, "surface_cell": {"a": 9.47, "b": 13.14, "gamma": 110.9}}}, "ground_state": {"method": "r²SCAN+U", "program": "dft", "energy_above_hull_meV_per_atom": 3, "magnetic_order": "antiferromagnetic"}, "notes_on_the_results": {"notes": ["The lowest of the face's empty states lies only 1.36 eV under the vacuum level, and so may reach well outside the face."]}, "run_times": {"this_property": ["The learned potential PET-OMat, first guess at the structure, which DFT may not use (48 atoms): 11 s on 4 vCPUs (Intel Xeon).", "The learned potential PET-OMat, screening and relaxations of candidate slabs, 5 runs: from 13 s (at most 96 atoms) to 25 min (at most 200 atoms, 10 faces) on 16 vCPUs (AMD EPYC), summing to 49 min.", "r²SCAN+U relaxation in a fixed cell, 6 runs (spin-polarised, cell with vacuum): from 90 s (96 atoms, 6 k-points, 8 steps) to 7.9 min (240 atoms, 4 k-points, 9 steps) on 16 vCPUs (AMD EPYC), summing to 24 min.", "r²SCAN+U single point, 12 runs (spin-polarised): from 24 s (48 atoms, 3×3×3 k-mesh) to 6.2 min (240 atoms, 6 k-points, cell with vacuum) on 16 vCPUs (AMD EPYC), summing to 19 min.", "r²SCAN+U single point with band energies, 5 runs (spin-polarised): from 15 s (48 atoms, 12 k-points, bands at 1 k-point) to 12 min (240 atoms, 6 k-points, bands at 14 k-points, cell with vacuum) on 16 vCPUs (AMD EPYC), summing to 20 min.", "HSE06 single point with band energies (48 atoms, 12 k-points, bands at 1 k-point, spin-polarised): 58 s on 32 vCPUs (AMD EPYC).", "HSE06 single point, 3 runs (spin-polarised, cell with vacuum): from 4.0 min (96 atoms, 4 k-points) to 5.5 min (144 atoms, 2 k-points) on 16 vCPUs (AMD EPYC), summing to 15 min.", "Together these used 34 vCPU-hours.", "These runs were for 3 cuts of its faces together."]}}